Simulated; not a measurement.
{"formula": "In2Te3", "space_group": "I4_1md", "property": "point defect", "of": {"defect": "In on Te's site", "site_is_one_of": [["Te", "4a", 0, 0, 0.6119], ["Te", "8b", 0, 0.2385, 0.2251]]}, "method": {"name": "r²SCAN+rVV10 supercell at one k-point, searched from several starting structures in PBEsol, corrected for its size, and set against HSE06's band edges", "program": "VASP 6.6.1, with our DFT code for the band edges and the permittivity, and pydefect 0.10.1 for the correction"}, "notes": ["Charges from +3 to −3 were calculated, in a supercell of 50 atoms whose images lie 12.4 Å apart. There, at one mean-value k-point, away from Γ, VASP relaxed 23 defect structures with PBEsol, and then, with r²SCAN+rVV10, the best at each charge that the defect held. A relaxation stops, often at its first step in the second functional, once it is predicted to gain under 4 meV more in the first or 8 meV in the second, and that gain is counted. One that runs out of steps may have up to 50 meV left. The size correction (after Kumagai and Oba) uses a static permittivity of 8.1 to 9.8 by axis.", "The remaining notes are on the crystal's structure and ground state.", "The gap in r²SCAN+rVV10 is typically 20 to 30% too narrow, by our tests.", "With spin–orbit coupling a gap in r²SCAN+rVV10 is usually too narrow, so it needn't be nearer the real one than the gap without."], "caution": "Some of these results are doubtful; see the notes after them.", "structure": {"cell": {"a": 8.071, "c": 12.424}, "sites": [["In", "8b", 0, 0.2342, 0], ["Te", "4a", 0, 0, 0.6119], ["Te", "8b", 0, 0.2385, 0.2251]], "relaxed_in": "r²SCAN+rVV10", "starting_structure": "a calculated one from the Alexandria database"}, "values": {"stable_charges": null, "transition_levels": null, "formation_energy_with_fermi_level_at_valence_band_top_eV": null, "formation_energy_with_fermi_level_in_mid_gap_eV": null}, "ground_state": {"method": "r²SCAN+rVV10", "program": "our DFT code", "energy_above_hull_meV_per_atom": 39, "magnetic_order": "none"}, "notes_on_the_results": {"notes": ["The band edges are HSE06's, by our DFT code, 1.9 eV apart. Aligned by the mean electrostatic potential, HSE06's valence-band top lies 0.21 eV below r²SCAN+rVV10's, and its conduction-band bottom 0.22 eV above r²SCAN+rVV10's, whose gap is 1.48 eV with the supercell's settings. These values leave out spin–orbit coupling, which narrows the ground state's gap by 0.21 eV. Unless it is said below, a deep level stays put while those edges move, so its depth changes by that edge's shift.", "The defect's levels aren't settled, since at a charge of +3 and +2 the whole cell rearranged. Started from the same rearrangement, the perfect supercell gains nothing that matters in PBEsol, so the rearrangement is the defect's own, and reaches too far for this cell.", "The study goes on without counting those runs of the defect, so none of the numbers below is settled. That leaves no calculated state at a charge of +2, though one there may be stable. It may lie far lower, so any formation energy below may be far too high, and any charge beyond those that were calculated is a guess. As the Fermi level rises through the gap, the defect's charge goes from +1 to −1. (+1/−1) lies 0.96 eV above the valence-band top and 0.95 eV below the conduction-band bottom. It takes more than one electron at once, but there the charge 0 lies 0.06 eV higher, so near that a negative U isn't shown.", "At a charge of −1, it has 3 In at 3.30 to 3.74 Å and 5 Te at 3.39 to 3.67 Å, where Te had 3 In at 2.80 to 2.85 Å, and lies 1.7 Å off the site, and 3 In atoms have moved 0.7 to 0.8 Å off their sites. At a charge of +1, it has 5 Te at 3.25 to 3.69 Å and 1 In at 3.93 Å, where Te had 3 In at 2.80 to 2.85 Å (of which 2 In are now 4.71 to 4.88 Å away), and lies 2.5 Å off the site, and 3 In atoms have moved 0.7 Å off their sites.", "Formation energy, not settled: 2.52 eV with the Fermi level in mid-gap (1.56 eV at the valence-band top and 1.56 eV at the conduction-band bottom), under the conditions of growth that favour the defect most, with chemical potentials, counted from the elements at 0 K, of −0.96 eV for In and −0.05 eV for Te, in equilibrium with solid In₇Te₁₀ from the Materials Project and solid In₂Te₅ (structure by analogy). These energies put the crystal 33 meV per atom above its competing phases of other formulas, so it is taken as level with them, which narrows the chemical potentials' range or fixes them.", "At a charge of 0 the defect can capture an electron from the conduction-band bottom, which frees 1.02 eV. Its luminescence isn't settled, since its levels aren't, so these numbers are only for information. The atoms then rearrange, by 29.5 amu^½ Å in mass-weighted distance, and give 0.50 eV to phonons, so the emission peaks at 0.52 eV. Of that relaxation, 0.05 eV is the correction for the cell's size, mostly for the ions' polarisation beyond it. The motion and its forces are only those within the cell. An atom moves by 1.5 Å or more, so that distance is too long if a like site lies nearer. By the forces that set off that motion, the phonons' mean energy is 10 meV, and so the Huang–Rhys factor is 50. That makes the band 0.17 eV wide at half its height in the cold, and 0.38 eV at 300 K. The two states' parabolas cross 0.13 eV up, which is the classical barrier to capture without light. Any error in HSE06's gap passes into these energies. This capture is at the level (0/−1), 0.90 eV above the valence-band top and 1.02 eV below the conduction-band bottom. That isn't among the levels above, since the state at a charge of 0 misses being stable by 0.06 eV where it comes nearest. In that state, with one unpaired electron and 46% of the atoms' spin on two In, it has 6 Te at 3.27 to 3.82 Å and 1 In at 3.90 Å, where Te had 3 In at 2.80 to 2.85 Å (of which 2 In are now 4.67 to 5.44 Å away), and lies 2.5 Å off the site, and one In atom has moved 1.5 Å away from the defect's site.", "At a charge of +3, +2 and +1 at least one starting structure didn't settle, or rearranged the whole cell, and is left out. It didn't settle on every site, so a lower one may have been missed. Not every starting structure settled in the search for a distortion that traps a hole at a charge of −3, so a lower state at a charge of −2 may have been missed.", "These further numbers aren't settled. States at a charge of +3 and +2 aren't counted, since the whole cell rearranged. If they are counted, then by r²SCAN+rVV10's own states, at +3, +2, +1, 0, −1, −2 and −3, the uncounted state at a charge of +3 misses being stable by 0.16 eV, and the uncounted state at a charge of +2 misses being stable by 0.22 eV.", "At a charge of +1 it has moved so far that it is really an interstitial beside a vacancy. Only the nearest neighbours are listed, so longer bonds may be left out.", "The remaining notes are on the crystal's structure and ground state.", "The crystal lies 39 meV per atom above another structure of this formula, one from our own calculations in space group Cc."], "on_the_method": {"known_error": "This sort of defect wasn't checked systematically, but donors' levels deeper than 0.1 eV were 0.4 eV from measured ones on average, and anion vacancies' 0.6 eV; formation energies were 0.5 eV off for Schottky and Frenkel pairs, nearly all in halides, and a like calculation of neutral oxygen vacancies was 0.8 eV off."}}, "run_times": {"this_property": ["Our DFT code, r²SCAN single point, 2 runs (10 atoms): 11 s (3×3×3 k-mesh) and 19 s (5×5×5 k-mesh) on 4 vCPUs (AMD EPYC).", "Our DFT code, r²SCAN single point with band energies, 2 runs (10 atoms, 3×3×3 k-mesh): 14 s (bands at 8 k-points) and 30 s (bands at 37 k-points) on 4 vCPUs (AMD EPYC).", "Our DFT code, HSE06 single point with band energies (10 atoms, 3×3×3 k-mesh, bands at 1 k-point): 50 s on 16 vCPUs (AMD EPYC).", "Our DFT code, r²SCAN single point with band energies (10 atoms, 75 k-points, bands at 4 k-points): 13 s on 4 vCPUs (AMD EPYC).", "Our DFT code, r²SCAN DFPT Γ-point phonons, permittivity and Born charges with their ground state (10 atoms, 75 k-points, further k-points of its own for the field's response): 72 s on 16 vCPUs (AMD EPYC).", "pydefect, finite-size charge corrections, 29 runs: 2 to 5 s each on 4 vCPUs, summing to 78 s.", "Its runs, timed or not, include those on the perfect crystal, and any on an element, but not those behind its hull of competing phases."]}}